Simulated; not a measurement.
{"formula": "KAtO3", "space_group": "R3m", "property": "spin–orbit splittings at the band edges", "method": {"name": "r²SCAN with spin–orbit coupling", "program": "dft", "known_error": "In our tests on 11 semiconductors with no atom heavier than tellurium, r²SCAN's split-off energies were typically 5% under the measured ones (in Carrier and Wei, arXiv:cond-mat/0403409), while its gaps are usually too narrow, and its spin splittings have had only one test against measurement (Sakano et al., arXiv:1205.3005)."}, "notes": ["The bands, and so the gap, were made self-consistent with spin–orbit coupling, with no atom moved.", "Coordinates of k are in the reciprocal axes of the conventional cell.", "The remaining notes are on the crystal's structure and ground state.", "Nearly all the compounds of At from which the hull is built are copies of like elements' compounds, so a missing competing phase is likelier than usual.", "Spin–orbit coupling, left out unless a result names it, is strong in At. In our r²SCAN tests it raised four astatides' formation energies by 0.2 eV per At atom, lowered KAtF₄'s by as much, and narrowed the astatides' gaps by up to 0.9 eV.", "The gap in r²SCAN is typically 20 to 30% too narrow, by our tests.", "With spin–orbit coupling a gap in r²SCAN is usually too narrow, so it needn't be nearer the real one than the gap without."], "values": {"r²SCAN_gap_without_the_coupling_eV": 1.66, "r²SCAN_gap_with_the_coupling_eV": 0.55, "valence_top_at": "near k = (0.1, 0.81, 0.5)", "conduction_bottom_at": "near k = (0.09, 0.82, 0.5)", "valence_spin_splitting_meV": 820, "valence_spin_splitting_coefficient_α_eV_Å": 2.2, "conduction_spin_splitting_meV": 2300, "conduction_spin_splitting_coefficient_α_eV_Å": 4.4}, "structure": {"cell": {"a": 6.185, "c": 7.608}, "sites": [["K", "3a", 0, 0, 0], ["At", "3a", 0, 0, 0.4951], ["O", "9b", 0.1563, 0.8437, 0.3591]], "relaxed_in": "r²SCAN", "starting_structure": "a guess, made by putting other elements into another crystal's structure, with its cell estimated from like compounds, by learned potentials and a fit to DFT's volumes"}, "ground_state": {"method": "r²SCAN", "program": "dft", "energy_above_hull_meV_per_atom": 0, "magnetic_order": "none"}, "notes_on_the_results": {"notes": ["Without the coupling, neither edge is a threefold level that lies clear of the other bands, so no split-off energy is given.", "Spins at the valence edge: the band's two branches lie 817 meV apart. The edge lies 0.196 Å⁻¹ from the zone-boundary point k = (0, 0, 1.5), where time reversal makes them meet, and 646 meV higher than the band there. Near that point they part by 2αk, with a linear coefficient α of 2.25 eV Å across [0 0 1] and next to nothing along it. The spins circle round the point at right angles to k, in Rashba's pattern. Their component along any one axis makes up at most 50% of their squared length, with each direction of k weighted by its splitting squared. Rashba's pattern makes up 100% of the spins' squared length, with the same weights.", "Spins at the conduction edge: the next level's spin isn't opposed to the edge's. The edge and the nearest level with an opposed spin lie 2.33 eV apart. The edge lies 0.188 Å⁻¹ from the zone-boundary point k = (0, 0, 1.5), where time reversal makes them meet, and 726 meV lower than the band there. Near that point they part by 2αk, with a linear coefficient α of 4.37 eV Å across [0 0 1] and next to nothing along it. The spins circle round the point at right angles to k, in Rashba's pattern. Their component along any one axis makes up at most 50% of their squared length, with each direction of k weighted by its splitting squared. Rashba's pattern makes up 100% of the spins' squared length, with the same weights."]}, "run_times": {"this_property": ["r²SCAN+SOC single point with band energies (5 atoms, 108 k-points, with a search for the band edges over many further k-points): 19 s on 16 vCPUs (Intel Xeon)."]}}